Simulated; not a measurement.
{"formula": "Ta3W", "space_group": "Immm", "property": "vacancy", "of": {"defect": "Ta vacancy", "site": ["Ta", "4j", 0.5, 0, 0.2593], "ends_as": "W on Ta's site, 3.3 Å from a vacancy of W", "charge": 0}, "method": {"name": "r²SCAN supercell, relaxed in a fixed cell", "program": "dft", "known_error": "In 25 pure metals the vacancy's energy was 0.3 eV from the measured one on average and up to 1.1 eV off; no alloy or metallic compound was checked, and of magnetic compounds only two oxides, whose O vacancies were 0.3 and 0.9 eV too high."}, "notes": ["It is in a supercell of 48 atoms that repeats every 9.8 Å.", "In the compound the chemical potential of Ta is at most its element's, and wherever it is lower, the vacancy costs less by as much.", "An element's sites are numbered in the order in which the structure lists them.", "The values leave out spin–orbit coupling."], "structure": {"cell": {"a": 3.258, "b": 4.622, "c": 9.263}, "sites": [["Ta", "2a", 0, 0, 0], ["Ta", "4j", 0.5, 0, 0.2593], ["W", "2c", 0.5, 0.5, 0]], "relaxed_in": "r²SCAN", "starting_structure": "a calculated one from the Alexandria database"}, "values": {"formation_energy_with_its_atom_put_in_its_element_eV": 3.09, "the_same_with_no_atom_moved_eV": 4.06, "element_as": "bcc Ta (space group Im-3m)", "change_of_net_moment_muB": 0.0}, "ground_state": {"method": "r²SCAN", "program": "dft", "energy_above_hull_meV_per_atom": 0, "magnetic_order": "none"}, "notes_on_the_results": {"notes": ["Of the sites that DFT relaxed, the cheapest is Ta2.", "Relaxing moves the nearest atoms: 2 W by 0.03 Å inwards; 10 Ta by 0.02 Å inwards on average. One W atom moves into the empty site and leaves its own, so the defect is an antisite, 3.3 Å from a vacancy of W. The distances that shorten by 0.4 Å or more, to under 3.6 Å, are 2 Ta–W from 5.38 to 2.77 Å, 2 W–W from 5.43 to 2.75 Å, 1 Ta–W from 6.54 to 3.24 Å, 3 Ta–W from 4.65 to 3.25 Å and 1 W–W from 4.62 to 3.30 Å.", "A learned potential (PET-OMat) gave DFT its first guesses, and found no other low minimum by pushing the atoms around this vacancy. The potential also relaxed nearby atoms of other elements into the empty site. Only its lowest result was a further starting structure for DFT, with one W moved in from 3.3 Å away, though the nearest W lies at 2.8 Å. That led to the lowest form. A form with the site still empty could persist behind a barrier, which wasn't calculated. Such a starting structure might lower another site too. Such a search can miss a still lower form. Also relaxed: Ta2 from its first guess, 0.61 eV higher (its largest move is Ta's 0.13 Å); Ta1, 1.60 eV higher (its largest move is Ta's 0.10 Å). Part of that comparison is only on the relaxation's coarser k-points."]}, "run_times": {"this_property": ["The learned potential PET-OMat, relaxations of a supercell with a vacancy (47 atoms, 2 defect positions): 21 s on 16 vCPUs (AMD EPYC).", "r²SCAN relaxation in a fixed cell, 2 runs (47 atoms, 3×3×3 k-mesh): 44 s (5 steps) and 65 s (4 steps) on 16 vCPUs (AMD EPYC).", "r²SCAN single point, 7 runs (47 atoms): from 26 s (3×3×3 k-mesh) to 3.9 min (180 k-points) on 16 vCPUs (AMD EPYC), summing to 10 min.", "r²SCAN single point, 4 runs: from 16 s (4 atoms, 2,160 k-points) to 9.6 min (47 atoms, 3×3×3 k-mesh, spin-polarised) on 16 vCPUs, summing to 18 min.", "r²SCAN single point (4 atoms, 324 k-points): 15 s on 4 vCPUs (Intel Xeon Platinum 8259CL).", "r²SCAN relaxation in a fixed cell, 2 runs (3×3×3 k-mesh): 1.7 min (48 atoms, 4 steps) and 3.7 min (47 atoms, 6 steps) on 16 vCPUs (Intel Xeon).", "Together these used 9.5 vCPU-hours.", "Its runs, timed or not, include those on the perfect crystal, but not any shared ones behind its element's energy.", "Besides those, the learned potential PET-OMat, relaxations with an atom of another element moved into the empty site: 4 min on 16 vCPUs (AMD EPYC), for 64 vacancies at once."]}}